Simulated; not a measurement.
{"formula": "BiCu2O2(PO4)", "space_group": "Pnma", "property": "relaxed structure and formation energy", "method": {"name": "r²SCAN", "program": "dft", "known_error": "On oxides and halides in our tests, it missed measured formation enthalpies by 0.07 eV per atom and volumes by 1% on average. Its competing phases and elements may have used one too. Put on one zero, their energies agreed within 0.13 meV per atom in nine of ten, but about one magnetic run in fifty ended in another state."}, "notes": ["A learned potential took the relaxation's first steps, and DFT finished it. No distortion of lower symmetry was looked for, except any that an order of spins or orbitals brings, so the crystal may be unstable against one.", "The values with spin–orbit coupling rest on a further run, with no atom moved and the spins started along c. All the others leave it out. In our tests on four compounds of Pb, formation energies lay 0.12 eV per atom below measured enthalpies on average without the coupling, and 0.03 below with it.", "The hull is built from a list of measured and predicted phases of these elements, in the same method. Most of those were relaxed by a learned potential and then loosely by DFT, which in a few left the potential's cell as it was.", "In our tests the cohesive energies of 22 transition metals missed by 0.4 eV per atom on average, and a compound carries its elements' errors in proportion.", "Without spin–orbit coupling, which lowers free atoms of Tl, Pb, Bi and Po, the cohesive energy is too high.", "A label such as Cu1 counts that element's sites, in the structure's order.", "Our list of phases has no other structure of this formula, so none was compared.", "r²SCAN binds monovalent Cu in oxides too weakly against divalent Cu and the metal, by about 0.1 eV for each Cu atom in our test against measurement. So it makes Cu₂O unstable against CuO and Cu, though the real one is stable.", "Its gap is called direct or indirect in the zone of the magnetic cell, which is twice as large as the crystal's primitive cell and folds its bands.", "r²SCAN can choose the wrong magnetic order, or give one to a crystal that really has none."], "caution": "Some of these results are doubtful; see the notes after them.", "structure": {"cell": {"a": 11.847, "b": 5.154, "c": 7.824}, "sites": [["Bi", "4c", 0.11, 0.25, 0.0255], ["Cu", "4c", 0.4131, 0.25, 0.1846], ["Cu", "4c", 0.4319, 0.25, 0.8186], ["P", "4c", 0.1976, 0.25, 0.4609], ["O", "4c", 0.2322, 0.25, 0.2724], ["O", "4c", 0.3007, 0.25, 0.5759], ["O", "8d", 0.0055, 0.5039, 0.8226], ["O", "8d", 0.1242, 0.0022, 0.4932]], "relaxed_in": "r²SCAN", "before_relaxation": {"source": "a measured one from the Crystallography Open Database", "space_group": "Pnma", "cell": {"a": 11.776, "b": 5.173, "c": 7.79}, "sites": [["Bi", "4c", 0.1071, 0.25, 0.0236], ["Cu", "4c", 0.4102, 0.25, 0.1864], ["Cu", "4c", 0.4278, 0.25, 0.8156], ["P", "4c", 0.1972, 0.25, 0.4658], ["O", "4c", 0.2345, 0.25, 0.2782], ["O", "4c", 0.2986, 0.25, 0.586], ["O", "8d", 0.0056, 0.504, 0.824], ["O", "8d", 0.1232, 0.0027, 0.4945]]}}, "values": {"formation_energy_eV_per_atom": -1.531, "energy_above_hull_meV_per_atom": 30, "cohesive_energy_eV_per_atom": 4.58, "band_gap_eV": 1.33, "gap_is_direct": false, "least_direct_gap_eV": 1.4, "density_g_per_cm3": 6.44, "volume_Å3_per_atom": 11.94, "magnetic_order": "antiferromagnetic", "kind_of_order_is_decided_in_this_method": true, "net_moment_μB_per_formula_unit": 0.0, "formation_energy_with_spin_orbit_eV_per_atom": -1.485, "band_gap_with_spin_orbit_eV": 1.31, "dimensions_of_bonding": 3, "is_polar": false, "nearest_neighbours_Å": {"P–O": 1.52, "Cu–O": 1.92, "Bi–O": 2.21}, "neighbours": {"Bi": "7 O (5 at 2.21 to 2.41 and 2 at 2.81 Å)", "Cu1": "5 O (2 at 1.92, 2 at 2.03 and 1 at 2.25 Å) [CuO₅ square pyramid]", "Cu2": "5 O (2 at 1.92, 2 at 2.00 and 1 at 2.45 Å) [distorted CuO₅ square pyramid]", "P": "4 O (1 at 1.52, 1 at 1.53 and 2 at 1.57 Å)", "O1": "1 P at 1.53 Å, 1 Cu at 2.25 Å and 1 Bi at 2.41 Å", "O2": "1 P at 1.52 Å, 1 Cu at 2.45 Å (P–O–Cu 166°) and 2 Bi at 2.81 Å", "O3": "2 Cu at 1.92 Å (111° apart) and 2 Bi at 2.21 and 2.40 Å", "O4": "1 P at 1.57 Å and 2 Cu at 2.00 and 2.03 Å"}, "shortest_distances_of_other_pairs_Å": {"Cu–Cu": 2.87, "Bi–Cu": 3.25, "Bi–Bi": 3.69}, "lowest_mixture_of_other_formulas": [{"formula": "BiPO4", "space_group": "P2_1/c", "share_of_atoms": 0.6, "formation_energy_eV_per_atom": -2.089, "structure_is_from": "the Materials Project"}, {"formula": "CuO", "space_group": "C2/c", "share_of_atoms": 0.4, "formation_energy_eV_per_atom": -0.771, "structure_is_from": "the Materials Project"}], "energy_above_that_mixture_meV_per_atom": 30}, "measured": ["Measured at an unlisted temperature: a = 11.776 Å, b = 5.173 Å and c = 7.790 Å (European Journal of Solid State Inorganic Chemistry 31, 313, 1994; COD 1004105). The relaxed volume is 0.7% larger. In the measured cell, the relaxed fractional coordinates put every atom within 0.09 Å of its measured place.", "Measured: volume 11.86 Å³/atom (diffraction)."], "notes_on_the_results": {"notes": ["Through its 7 O, Bi shares edges with 2 Bi and 4 Cu, and corners with 2 Bi, 3 Cu and 3 P. Through its 5 O, Cu1 shares edges with 1 Bi and 1 Cu, and corners with 3 Bi, 2 Cu (Cu–O–Cu 111°) and 3 P. Through its 5 O, Cu2 shares edges with 3 Bi and 1 Cu, and corners with 2 Cu (Cu–O–Cu 111°) and 3 P. Through its 4 O, P shares corners with 3 Bi and 6 Cu.", "The formation energy is relative to rhombohedral Bi, fcc Cu, black P (measured enthalpies usually start from red P or else from white P, which lies higher) and O₂ molecules.", "The relaxed crystal is itself among the listed phases, and the Materials Project or the COD lists a sample in its space group.", "In its magnetic order, a distortion shifts atoms by up to 0.02 Å, which is averaged out in the structure that is given.", "Without a U, the gap in r²SCAN of a compound with moments on an open d shell can be several times too narrow."]}, "run_times": {"relaxation_and_ground_state": ["The learned potential PET-MAD, first guess at the structure, which DFT may not use (40 atoms): 21 s on 4 vCPUs (AMD EPYC).", "r²SCAN single point, 61 runs (spin-polarised): from 15 s (40 atoms, 36 k-points, light settings) to 79 s (80 atoms, 24 k-points, light settings) on 16 vCPUs (AMD EPYC), summing to 32 min.", "r²SCAN single point (40 atoms, 36 k-points, light settings): 25 s on 4 vCPUs (AMD EPYC).", "r²SCAN relaxation, 3 runs (spin-polarised): from 31 s (40 atoms, 24 k-points, 6 steps) to 57 s (40 atoms, 40 k-points, 8 steps) on 16 vCPUs (AMD EPYC), summing to 2.2 min.", "r²SCAN single point with band energies, 3 runs (80 atoms, spin-polarised): from 49 s (8 k-points, bands at 12 k-points) to 2.8 min (48 k-points, bands at 51 k-points) on 16 vCPUs (AMD EPYC), summing to 5.7 min.", "r²SCAN+SOC single point with band energies (80 atoms, 8 k-points, bands at 12 k-points): 42 min on 16 vCPUs (AMD EPYC).", "Together these used 22 vCPU-hours."]}}